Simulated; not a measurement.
{"film": "amorphous In–Ga oxide (In:Ga = 2:1)", "defect": "one added H", "method": "Plane-wave PAW DFT in VASP 6.6.1, with the potentials In_d, Ga_d_GW, Zn, O and H, at 450 eV, in a periodic amorphous cell of about 72 metal atoms, made self-consistent at the one k-point (¼, ¼, ¼). Each run begins with a rough one in PBEsol, which in a charged cell gives a BRMIX warning, as it starts from neutral atoms. Every run is a single point at a structure that r²SCAN relaxed in our DFT code, in a cell that a learned potential had quenched. A defect's structure is a minimum from a search about one site. It needn't be the lowest there, nor its charge the stable one. The cell has one defect for about 100 O, and a uniform background cancels any charge. Its O are matched to the perfect film's by the least movement, which also names any vacant site, and a distance from the defect is from the nearest of that site and its H. r²SCAN and LAK are meta-GGAs, and HSE06 is a screened hybrid. A quadrupole coupling, as NMR sees it, is C_Q = eQV_zz/h, where V_zz is the largest principal value in size of the electric field gradient at the nucleus, with the atoms at rest and no spin. η is that tensor's asymmetry, from 0 to 1, and near 1 the sign of C_Q means little. Q is 2.85783 for ²H, −25.58 for ¹⁷O, 772 for ¹¹⁵In, 107 for ⁷¹Ga and 122 for ⁶⁷Zn, in mb (Pyykkö, Mol. Phys. 116, 1328, 2018), the last good to 8%. The cores are frozen, so their polarisation is left out. The atoms described are any H, any hydroxyl's O, the nearest metal to any H on metal and, where electrons are trapped, the nearby metal or pair of metals whose spheres gain most s electrons in r²SCAN. Beside an H, those must also match the metals that hold the electrons in our DFT code. If that leaves no O or no metal, the most changed one is added, which is that within 4 Å whose 1s level the defect moves most, up or down. In, Ga and Zn count as bonded to O within 2.65, 2.35 and 2.5 Å, and to H within 2.45, 2.2 and 2.25, and H to O within 1.3.", "film's_making": "The film is modelled by 8 cubic, periodic and stoichiometric cells of 180 atoms, with no surface and no hydrogen of their own. A learned potential cooled each from a melt, at 10 K/ps from 1,900 to 700 K, at no pressure. r²SCAN relaxed the cells to zero pressure, though a cube keeps a shear stress of about 1 GPa, and aged them: it put a vacancy (neutral, and +2) or a proton at each O, or a hydride beside each metal atom, relaxed, undid that and relaxed again, and kept any form that was over 0.04 eV lower with no O–O or metal–metal bond. A wider search can still find lower ones. A sputtered or ALD film isn't made so, and its structure may differ.", "known_errors": "Against PySCF's r²SCAN with all electrons in 11 small molecules, the gradients at In, Ga and Zn were on average 10 to 12% too small with the usual potentials, and 2 to 4% with semicore ones, which free the next s and p shells. With either they were about 4% too small at O, and 3% too large at H. In four cells of amorphous InGaZnO₄, semicore potentials raised In's by 10%, Ga's by 9% and Zn's by 4%. No value here is corrected for that. In five defects' cells with the usual potentials, a cutoff of 600 eV or four k-points moved an element's in r²SCAN by under 1% on average. No larger cell was tried, and no second code has repeated a film.", "lab_check": "Against seven measured couplings of Zn, Ga and O in crystalline oxides and hydroxides, r²SCAN's median miss was 20%, which misses our bar of 15%, LAK's 20% and HSE06's 18%. r²SCAN's were 20 to 26% too small at three Ga, 43% at the one Zn, and up to 17% too large at three O. With semicore potentials, which we tried afterwards, its median miss was 18%. We found none at In or H, or in a film.", "series": "Quadrupole couplings: added H atoms in amorphous In–Ga oxide (In:Ga = 2:1)", "cell": {"name": "cell 8, site 99", "atoms_with_no_defect": "In48 Ga24 O108", "side_Å": 13.11, "film's_density_g/cm³": 6.44}, "charge": "−1", "hydrogen_is": "H on metal", "atoms_within_4_Å_of_the_defect_or_described_below,_by_their_numbers_in_this_cell,_xyz_in_Å": "H 180: 0.00 0.00 0.00; Ga 62: -1.44 -0.95 -0.37; In 45: 0.51 -0.34 1.78; O 141: -0.03 -1.73 -1.38; O 78: -1.69 -0.45 1.55; O 157: 1.37 1.95 0.14; Ga 48: -0.13 2.32 -0.94; O 94: -0.23 1.09 -2.34; O 177: -1.59 2.22 0.22; O 126: 2.38 -0.93 1.02; Ga 54: 2.81 0.75 -0.19; O 91: 0.02 1.54 2.56; O 99: -2.68 -0.02 -1.45; O 164: 2.61 -0.61 -1.51; Ga 51: -1.88 1.50 1.97; In 33: 1.05 -0.54 -3.01; O 85: 0.47 -2.93 1.48; In 41: 1.92 -2.70 -0.19; O 174: -2.57 -2.40 0.06; Ga 60: -1.89 1.20 -3.11; Ga 61: 1.50 3.10 1.68", "about_this_form": ["This form came from a search for H on metal, which usually isn't the lowest at this charge: in r²SCAN a hydroxyl beside a metal–metal bond is often lower."], "nuclei": [{"nucleus": "²H of atom 180", "is": "an H on metal", "neighbours_(and_how_many_O_each_metal_has)": "Ga at 1.77 Å (4 O), In at 1.88 Å (5 O); nearest O at 2.21 and 2.34 Å", "C_Q_MHz": {"r²SCAN": 0.037, "LAK": 0.038, "HSE06": 0.039}, "η": {"r²SCAN": 0.99, "LAK": 0.98, "HSE06": 0.99}}, {"nucleus": "¹⁷O of atom 78", "is": "the most changed O within 4 Å", "neighbours_(and_how_many_O_each_metal_has)": "Ga at 2.00 Å (4 O), Ga at 2.01 Å (6 O), In at 2.18 Å (5 O), In at 2.22 Å (5 O)", "from_the_defect_Å": 2.34, "in_the_perfect_film": "Ga at 1.91 Å (4 O), In at 2.09 Å (5 O), Ga at 2.11 Å (6 O), In at 2.33 Å (5 O)", "moved_from_there_Å": 0.33, "in_the_perfect_film_in_r²SCAN": {"C_Q_MHz": 1.57, "η": 0.28}, "C_Q_MHz": {"r²SCAN": 1.93, "LAK": 1.89, "HSE06": 1.96}, "η": {"r²SCAN": 0.51, "LAK": 0.48, "HSE06": 0.58}}, {"nucleus": "⁷¹Ga of atom 62", "is": "the nearest metal to an H on metal", "neighbours": "O at 1.88, 1.89, 1.90 and 2.00 Å; H at 1.77 Å; nearest metal In at 2.96 Å", "from_the_defect_Å": 1.77, "in_the_perfect_film": "O at 1.82, 1.85, 1.85 and 1.91 Å; nearest metal In at 3.08 Å", "moved_from_there_Å": 0.25, "in_the_perfect_film_in_r²SCAN": {"C_Q_MHz": 17.3, "η": 0.82}, "C_Q_MHz": {"r²SCAN": -11.3, "LAK": -11.4, "HSE06": -11.5}, "η": {"r²SCAN": 0.48, "LAK": 0.51, "HSE06": 0.47}}], "other_atoms_within_4_Å": {"columns": "the atom (and its neighbours), its distance from the defect in Å, C_Q in MHz in the perfect film in r²SCAN, the same here in r²SCAN, LAK and HSE06, and η here in r²SCAN", "rows": ["In 45 (5 O and 1 H, was 5 O) 1.88 -340 288 287 303 0.32", "O 141 (In3Ga, was In2Ga) 2.21 -3.72 -2.28 -2.18 -2.31 0.68", "O 157 (Ga3) 2.38 5.39 7.04 6.78 7.18 0.21", "Ga 48 (4 O) 2.51 -13.9 -10.6 -10.4 -10.9 0.23", "O 94 (InGa2) 2.59 6.26 6.45 6.14 6.62 0.06", "O 177 (InGa2) 2.74 -4.89 -5.14 -4.94 -5.28 0.86", "O 126 (In3Ga) 2.75 -2.43 1.85 1.73 1.96 0.83", "Ga 54 (5 O) 2.91 -10.4 -12.2 -12.4 -12.6 0.52", "O 91 (In2Ga2) 2.99 2.37 -1.30 -1.27 -1.31 0.93", "O 99 (In2Ga2) 3.05 2.85 2.62 2.39 2.79 0.45", "O 164 (In3Ga) 3.07 4.65 4.40 4.24 4.52 0.39", "Ga 51 (6 O) 3.11 -26.3 -20.5 -20.8 -21.1 0.35", "In 33 (6 O) 3.23 175 -181 -179 -191 0.80", "O 85 (In3Ga) 3.32 3.57 3.72 3.51 3.93 0.57", "In 41 (6 O) 3.32 -250 -274 -272 -291 0.49", "O 174 (In2Ga) 3.52 5.34 5.17 4.78 5.41 0.32", "Ga 60 (5 O) 3.83 21.4 20.3 20.6 21.1 0.18", "Ga 61 (5 O) 3.83 -6.7 12.3 12.6 12.8 0.80"]}, "run_times": ["r²SCAN ground state, with core levels and field gradients, in VASP, 2 runs (180 to 181 atoms): 622 to 670 s each on 16 vCPUs (Intel Xeon).", "LAK ground state, with core levels and field gradients, in VASP (181 atoms): 2,398 s on 16 vCPUs (AMD EPYC).", "HSE06 ground state, with core levels and field gradients, in VASP (181 atoms): 3,485 s on 16 vCPUs (AMD EPYC)."]}